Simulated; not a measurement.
{"formula": "La2OSeF2", "space_group": "R-3m", "property": "vacancy", "of": {"defect": "F vacancy", "site": ["F", "6c", 0, 0, 0.0358], "charge": 0}, "method": {"name": "r²SCAN supercell, relaxed in a fixed cell", "program": "dft", "known_error": "In 25 pure metals the vacancy's energy was 0.3 eV from the measured one on average and up to 1.1 eV off, and five vacancies other than O's in compounds with a gap were 0.2 to 1.1 eV too low; no alloy or metallic compound was checked, and of magnetic compounds only two oxides, whose O vacancies were 0.3 and 0.9 eV too high."}, "notes": ["It is in a supercell of 84 atoms that repeats every 11.0 Å.", "In the compound the chemical potential of F is at most its element's, and wherever it is lower, the vacancy costs less by as much.", "Only the neutral defect was calculated, though in a crystal with a gap a charged one may cost less.", "An element's sites are numbered in the order in which the structure lists them.", "The remaining notes are on the crystal's structure and ground state.", "The gap in r²SCAN is typically 20 to 30% too narrow, by our tests."], "caution": "The crystal's structure or ground state is in some doubt; see the notes after the results.", "values": {"formation_energy_with_its_atom_put_in_its_element_eV": 6.22, "the_same_with_no_atom_moved_eV": 6.33, "element_as": "F₂ molecules", "change_of_net_moment_muB": 1.0}, "structure": {"cell": {"a": 4.154, "c": 44.643}, "sites": [["La", "6c", 0, 0, 0.1332], ["La", "6c", 0, 0, 0.2934], ["O", "6c", 0, 0, 0.1862], ["Se", "6c", 0, 0, 0.4207], ["F", "6c", 0, 0, 0.0358], ["F", "6c", 0, 0, 0.348]], "relaxed_in": "r²SCAN", "starting_structure": "a calculated one from the Open Quantum Materials Database"}, "ground_state": {"method": "r²SCAN", "program": "dft", "energy_above_hull_meV_per_atom": 16, "magnetic_order": "none"}, "notes_on_the_results": {"notes": ["Of the sites that DFT relaxed, the cheapest is F1.", "Relaxing moves the nearest atoms: 3 La by 0.04 Å inwards; 3 F by 0.18 Å inwards.", "The crystal's gap in r²SCAN is 3.07 eV, and the vacancy leaves 1.0 electrons in it, about 2.2 eV above the valence band.", "A learned potential (PET-OMat) gave DFT its first guesses, and found no other low minimum by pushing the atoms around this vacancy. Also relaxed: F2 from the undistorted crystal, 0.17 eV higher (its largest move is F's 0.07 Å and its highest filled level lies about 2.2 eV above the valence band); F2 from its first guess, 0.32 eV higher (its largest move is F's 0.26 Å and its highest filled level lies about 2.5 eV above the valence band).", "The remaining notes are on the crystal's structure and ground state.", "The crystal lies 16 meV per atom above another structure of this formula, one from OQMD in space group P6_3/m."]}, "run_times": {"this_property": ["The learned potential PET-OMat, relaxations of a supercell with a vacancy (83 atoms, 2 defect positions): 43 s on 16 vCPUs (Intel Xeon).", "r²SCAN relaxation in a fixed cell, 7 runs (4 k-points): from 31 s (84 atoms, 5 steps) to 3.0 min (83 atoms, spin-polarised, 9 steps) on 16 vCPUs (Intel Xeon), summing to 10 min.", "r²SCAN single point, 9 runs (83 atoms, spin-polarised): from 33 s (4 k-points) to 2.2 min (18 k-points) on 16 vCPUs (Intel Xeon), summing to 9.2 min.", "r²SCAN single point, 2 runs (12 atoms): 8 s (28 k-points) and 23 s (126 k-points) on 4 vCPUs (Intel Xeon).", "Together these used 5.4 vCPU-hours.", "Its runs, timed or not, include those on the perfect crystal, but not any shared ones behind its element's energy."]}}